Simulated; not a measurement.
{"formula": "CsIOF4", "space_group": "Pnma", "property": "refractive index and optical absorption", "method": {"name": "r²SCAN by independent particles, moved to HSE06's gap, without excitons, local fields, phonons or spin–orbit coupling", "program": "dft", "known_error": "In our tests on 54 crystals with direct gaps over 1.2 eV, it missed the refractive index measured below the gap by 3% on average, while Abbe numbers were about a quarter too high, and absorption near the edge was often only half the measured."}, "notes": ["If p, d or f levels of I form a band edge, spin–orbit coupling mixes them, which can brighten a weak or forbidden transition, though not one that parity forbids.", "The onsets share the error of HSE06's gap. In our tests on 19 crystals other than halides to which it gave over 6 eV, HSE06 missed the measured gap, mostly an edge of absorption, by 0.65 eV on average, and was usually too narrow.", "Coordinates of k are in the reciprocal axes of the conventional cell.", "The remaining notes are on the crystal's structure and ground state.", "The gap of a halide in r²SCAN is typically 25 to 35% too narrow, by our tests.", "With spin–orbit coupling a gap in r²SCAN is usually too narrow, so it needn't be nearer the real one than the gap without."], "caution": "Some of these results are doubtful; see the notes after them.", "structure": {"cell": {"a": 6.166, "b": 6.057, "c": 15.399}, "sites": [["Cs", "4c", 0.2147, 0.25, 0.102], ["I", "4c", 0.2278, 0.25, 0.8378], ["O", "4c", 0.4877, 0.25, 0.6012], ["F", "8d", 0.098, 0.0162, 0.7613], ["F", "8d", 0.1529, 0.5207, 0.4159]], "relaxed_in": "r²SCAN", "starting_structure": "a measured one from the Crystallography Open Database"}, "values": {"refractive_index_at_long_wavelengths": 1.58, "electronic_permittivity": 2.5, "refractive_index_at_589_nm": 1.6, "refractive_index_at_589_nm_by_polarisation": {"along a": 1.58, "along b": 1.62, "along c": 1.6}, "birefringence_at_long_wavelengths": 0.031, "birefringence_at_589_nm": 0.033, "abbe_number": 45, "onset_of_direct_absorption_at_1_per_μm_eV": 6.76, "onset_above_band_gap_eV": 0.12, "onset_of_direct_absorption_at_10_per_μm_eV": 6.83, "direct_absorption_at_589_nm_per_μm": 0, "efficiency_of_an_ideal_solar_cell_0.5_μm_thick_by_direct_absorption_percent": 0.0}, "ground_state": {"method": "r²SCAN", "program": "dft", "energy_above_hull_meV_per_atom": 0, "magnetic_order": "none"}, "notes_on_the_results": {"notes": ["Every transition is moved up by 0.99 eV, which makes the least direct gap 6.64 eV, as in HSE06. That is also its band gap.", "The transition across r²SCAN's least direct gap, at the zone-boundary point k = (0, 0.5, 0.5), is weak: its Kane energy 2|p|²/m is 0.01 eV, as a mean over polarisations (0.04 along a, 0.00 along b and 0.00 along c). Several states lie at each end, and the Kane energy is summed over those at one end. The first transition at that point whose mean Kane energy is 1 eV or more lies 0.23 eV higher.", "The polarisations' onsets lie close together: their spread, from where one reaches 1 per μm to where all do, is 0.01 eV.", "Up to 14 eV, the mean ε₂, smoothed, has 6 peaks, of which the lowest in energy and the most prominent are 6.2 at 7.3 eV, 2.0 at 8.2 eV, 4.1 at 10.0 eV and 1.7 at 12.1 eV.", "Spin–orbit coupling, which is left out, narrows the least direct gap by 0.15 eV, and may move the onsets by as much."]}, "run_times": {"this_property": ["HSE06 single point with band energies (28 atoms, 12 k-points, bands at 6 k-points): 48 s on 16 vCPUs (AMD EPYC).", "r²SCAN single point with independent-particle optics, 2 runs (28 atoms, 32 k-points): 62 s (1 k-point for the optics, 71 empty bands) and 45 min (118 empty bands) on 4 vCPUs (AMD EPYC).", "Together these used 3.3 vCPU-hours."]}}